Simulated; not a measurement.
{"formula": "AuI", "space_group": "P4_2/ncm", "property": "electric field gradients and quadrupole couplings", "method": {"name": "r²SCAN+rVV10", "program": "dft", "known_error": "These runs use's own PAW data, which differ from the ground state's."}, "notes": ["The gradients are for atoms at rest. Vzz is the tensor's principal value of largest size. A coupling is the size of eQVzz/h, for the isotope's tabulated quadrupole moment Q (Stone, IAEA, INDC(NDS)-0833, 2021).", "Spin–orbit coupling is left out, which can move the gradients at and beside Au and I. In our tests it moved some heavy elements' by next to nothing, and Bi's in Bi₂Se₃ by over half.", "The remaining notes are on the crystal's structure and ground state.", "In our tests on compounds of Rh, Ir, Pd, Pt or Au with oxygen or a halogen, the gap in r²SCAN+rVV10 was typically 30 to 50% narrower than HSE06's, which may itself be too wide.", "With spin–orbit coupling a gap in r²SCAN+rVV10 is usually too narrow, so it needn't be nearer the real one than the gap without."], "structure": {"origin_choice": 2, "cell": {"a": 4.249, "c": 14.137}, "sites": [["Au", "4c", 0, 0, 0.5], ["I", "4e", 0.25, 0.25, 0.1528]], "relaxed_in": "r²SCAN+rVV10", "starting_structure": "a measured one from the Crystallography Open Database"}, "values": {"sites": {"Au": {"Vzz_1e21_V_per_m2": -26.5, "asymmetry": 0.33, "Vzz_axis": "towards a neighbouring I", "isotope": "197Au", "quadrupole_coupling_size_MHz": 350, "highest_NQR_line_MHz": 178}, "I": {"Vzz_1e21_V_per_m2": -58.0, "asymmetry": 0.74, "isotope": "127I", "quadrupole_coupling_size_MHz": 964, "highest_NQR_line_MHz": 266}}}, "ground_state": {"method": "r²SCAN+rVV10", "program": "dft", "energy_above_hull_meV_per_atom": 4, "magnetic_order": "none"}, "notes_on_the_results": {"notes": ["By Löwdin's projections in the DFT code, Au's d orbitals hold 9.79 electrons, and dxy + dx²−y² − (dxz + dyz)/2 − dz² is +0.13, with z along the axis of Vzz. These counts move charge from anions to cations, so they compare only between sites with like neighbours, and to about 0.03 electron. A positive imbalance makes Vzz more positive, but uneven p orbitals, which aren't counted, often outweigh it.", "The gradient at Au is less sure than the known error says. Those of linear gold(I) were 11 to 38% too small, and those of square-planar gold(III) up to 1.9 mm/s off, most of all where the measured one is near zero."]}, "run_times": {"this_property": ["r²SCAN+rVV10 single point with electric field gradients (8 atoms, 144 k-points): 30 s on 4 vCPUs (Intel Xeon).", "r²SCAN+rVV10 single point (8 atoms, 144 k-points): 21 s on 4 vCPUs (AMD EPYC).", "Together these used 3.4 vCPU-minutes."]}}